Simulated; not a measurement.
{"formula": "Rb2Ag(SCN)3", "space_group": "P2_1/c", "property": "refractive index and optical absorption", "method": {"name": "r²SCAN by independent particles, moved to HSE06's gap, without excitons, local fields, phonons or spin–orbit coupling", "program": "dft", "known_error": "In our tests on 54 crystals with direct gaps over 1.2 eV, it missed the refractive index measured below the gap by 3% on average, while Abbe numbers were about a quarter too high, and absorption near the edge was often only half the measured."}, "notes": ["The remaining notes are on the crystal's structure and ground state.", "r²SCAN puts Cu's and Ag's filled d levels too high, so such a compound's gap is typically 0.6 to 1.1 eV too narrow, and can close."], "structure": {"cell": {"a": 9.31, "b": 16, "c": 7.802, "beta": 107.76}, "sites": [["Rb", "4e", 0.1406, 0.0079, 0.3223], ["Rb", "4e", 0.3047, 0.1568, 0.956], ["Ag", "4e", 0.2607, 0.7422, 0.2719], ["C", "4e", 0.0135, 0.1883, 0.5721], ["C", "4e", 0.2479, 0.5486, 0.3785], ["C", "4e", 0.4397, 0.1515, 0.4925], ["N", "4e", 0.0702, 0.122, 0.5933], ["N", "4e", 0.1781, 0.5166, 0.463], ["N", "4e", 0.3498, 0.1622, 0.3512], ["S", "4e", 0.063, 0.7179, 0.4551], ["S", "4e", 0.3466, 0.5909, 0.259], ["S", "4e", 0.4379, 0.6354, 0.8082]], "relaxed_in": "r²SCAN", "starting_structure": "a calculated one from the Materials Project"}, "values": {"refractive_index_at_long_wavelengths": 1.8, "electronic_permittivity": 3.25, "refractive_index_at_589_nm": 1.85, "refractive_index_at_589_nm_by_polarisation": {"at 33° from a": 1.82, "along b": 1.86, "at 51° from c": 1.87}, "birefringence_at_long_wavelengths": 0.046, "birefringence_at_589_nm": 0.054, "abbe_number": 23, "onset_of_direct_absorption_at_1_per_μm_eV": 4.46, "onset_above_band_gap_eV": 0.18, "onset_of_direct_absorption_at_10_per_μm_eV": 4.9, "direct_absorption_at_589_nm_per_μm": 0, "efficiency_of_an_ideal_solar_cell_0.5_μm_thick_by_direct_absorption_percent": 0.0}, "ground_state": {"method": "r²SCAN", "program": "dft", "energy_above_hull_meV_per_atom": 121, "magnetic_order": "none"}, "notes_on_the_results": {"notes": ["Every transition is moved up by 0.74 eV, which makes the least direct gap 4.32 eV, as in HSE06. The band gap in HSE06 is 4.28 eV, and without phonons nothing is absorbed between the two.", "The transition across r²SCAN's least direct gap, at Γ, is weak: its Kane energy 2|p|²/m is 0.34 eV, as a mean over polarisations. That is summed over the 2 transitions within about 0.03 eV of the lowest. The first transition at that point whose mean Kane energy is 1 eV or more lies 1.04 eV higher.", "Some polarisation reaches 1 per μm at 4.36 eV, and at 4.61 eV all of them do, a spread of 0.25 eV. The first polarisation lies at 6° from c and the last along b, 90° apart.", "Up to 11 eV, the mean ε₂, smoothed by 0.1 eV, has peaks of 5.1 at 6.2 eV and 2.5 at 10.3 eV.", "The onsets share the error of HSE06's gap. In our tests on crystals other than halides to which it gave 4 to 6 eV, HSE06 missed 14 measured band gaps by 0.4 eV on average, nearly always too narrow, and 28 edges of absorption by as much, either way."]}, "run_times": {"this_property": ["HSE06 single point with band energies (48 atoms, 6 k-points, bands at 6 k-points): 43 s on 32 vCPUs (AMD EPYC).", "r²SCAN single point with independent-particle optics (48 atoms, 20 k-points, 10-point k-mesh for the optics, 368 bands, k·p interpolation between the k-points): 96 s on 16 vCPUs (AMD EPYC).", "r²SCAN single point with independent-particle optics (48 atoms, 20 k-points, 1 k-point for the optics, 104 empty bands): 34 s on 16 vCPUs (AMD EPYC).", "Together these used 58 vCPU-minutes."]}}